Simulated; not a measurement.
{"formula": "TlMgNpCl6", "space_group": "P-31c", "property": "band gap", "method": {"name": "HSE06, without phonons or spin–orbit coupling", "program": "dft", "known_error": "We have no test on such magnets, and in our tests on four magnetic dioxides of actinides HSE06 missed the measured gap by 0.3 eV on average."}, "notes": ["Whether the gap is direct is judged in the zone of the magnetic cell, which is twice as large as the crystal's primitive cell and folds its bands.", "Spin–orbit coupling, which is left out, splits a partly filled f shell, and may change this gap markedly.", "The remaining notes are on the crystal's structure and ground state.", "A partly filled 5f shell has several states in r²SCAN, and a calculation can end in one that is up to 0.1 eV per atom above the lowest, with another gap and another ranking of the magnetic orders.", "The ground state's moments on neptunium are the spins alone, without the orbital moments that spin–orbit coupling brings. The real moments on neptunium, and their order, may be quite different, or they may vanish.", "r²SCAN puts the filled 5f levels of neptunium too high and the empty ones too low, so the real gap may be much wider than r²SCAN's, as it was by 1.5 to 2 eV in our tests of three dioxides.", "r²SCAN+rVV10 can choose the wrong magnetic order, or give one to a crystal that really has none."], "caution": "The crystal's structure or ground state is in some doubt; see the notes after the results.", "structure": {"cell": {"a": 6.934, "c": 13.011}, "sites": [["Tl", "2b", 0, 0, 0], ["Mg", "2c", "1/3", "2/3", 0.25], ["Np", "2d", "2/3", "1/3", 0.25], ["Cl", "12i", 0.0263, 0.3867, 0.1379]], "relaxed_in": "r²SCAN+rVV10", "starting_structure": "a calculated one from the Alexandria database"}, "values": {"band_gap_eV": 3.84, "gap_type": "indirect, but nearly direct", "least_direct_gap_eV": 3.87, "band_gap_with_spin_orbit_eV": null}, "ground_state": {"method": "r²SCAN+rVV10", "program": "dft", "energy_above_hull_meV_per_atom": 87, "band_gap_eV": 1.98, "band_gap_with_spin_orbit_eV": 1.8, "magnetic_order": "antiferromagnetic"}, "notes_on_the_results": {"notes": ["HSE06 with spin–orbit coupling isn't set up here for magnets. The change that the coupling makes in r²SCAN+rVV10 would leave a gap of 3.66 eV, but what it does to this partly filled shell there needn't hold in HSE06.", "The remaining notes are on the crystal's structure and ground state.", "In its magnetic order, a distortion shifts atoms by up to 0.01 Å, which is averaged out in the structure that is given.", "The ground state's band edges weren't searched for again with spin–orbit coupling, so its gap with that may be too wide."]}, "run_times": {"this_property": ["HSE06 single point with band energies, 2 runs (36 atoms, 6 k-points, bands at 9 k-points, spin-polarised): 24 to 30 min each on 32 vCPUs (Intel Xeon).", "PBEsol+U single point, 2 runs (36 atoms, 4 k-points, spin-polarised): 57 s to 9.8 min each on 4 vCPUs (Intel Xeon).", "PBEsol+U search for the lowest filling of the orbitals (36 atoms, 4 k-points, spin-polarised, light settings): 12 min on 4 vCPUs (Intel Xeon).", "Together these used 30 vCPU-hours."]}}